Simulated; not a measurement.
{"formula": "NaCePd2In4", "space_group": "Amm2", "property": "electric field gradients and quadrupole couplings", "method": {"name": "r²SCAN", "program": "our DFT code", "known_error": "These runs use our DFT code's usual PAW data, as the ground state did."}, "notes": ["The gradients are for atoms at rest. Vzz is the tensor's principal value of largest size. A coupling is the size of eQVzz/h, for the isotope's tabulated quadrupole moment Q (Stone, IAEA, INDC(NDS)-0833, 2021). A site's number counts its element's sites in the structure's order.", "Spin–orbit coupling is left out, which can move the gradients at and beside Ce and In. In our tests it moved some heavy elements' by next to nothing, and Bi's in Bi₂Se₃ by over half.", "The gradients are those of the magnetic state, whose order, uneven filling of the orbitals or slight distortion can give a site a gradient or an asymmetry that the structure's symmetry forbids. Where it makes a site's atoms differ, the largest is given. An NQR line leaves out the hyperfine field of that order, which would split it.", "The remaining notes are on the crystal's structure and ground state.", "r²SCAN leaves the 4f electron of trivalent Ce at the Fermi level, which can make an insulator a metal. A partly filled 4f shell has several states in r²SCAN, and a calculation can end in one that is up to 0.1 eV per atom above the lowest.", "r²SCAN can give a metal moments that are too large, or that the real one lacks, and can choose the wrong order."], "caution": "Some of these results are doubtful; see the notes after them.", "structure": {"cell": {"a": 7.767, "b": 4.549, "c": 10.275}, "sites": [["Na", "2a", 0, 0, 0], ["Ce", "2b", 0.5, 0, 0.1355], ["Pd", "2a", 0, 0, 0.2784], ["Pd", "2b", 0.5, 0, 0.8559], ["In", "4c", 0.1906, 0, 0.7154], ["In", "4c", 0.2935, 0, 0.4256]], "relaxed_in": "r²SCAN", "starting_structure": "a calculated one from the Open Quantum Materials Database"}, "values": {"sites": {"Na": {"Vzz_1e21_V_per_m2": 0.84, "asymmetry": 0.89, "isotope": "23Na", "quadrupole_coupling_size_MHz": 2.12, "highest_NQR_line_MHz": 1.19}, "Ce": {"Vzz_1e21_V_per_m2": null}, "Pd1": {"Vzz_1e21_V_per_m2": 5.5, "asymmetry": 0.55, "isotope": "105Pd", "quadrupole_coupling_size_MHz": 87.8, "highest_NQR_line_MHz": 25.0}, "Pd2": {"Vzz_1e21_V_per_m2": 12.0, "asymmetry": 0.24, "isotope": "105Pd", "quadrupole_coupling_size_MHz": 192, "highest_NQR_line_MHz": 56.9}, "In1": {"Vzz_1e21_V_per_m2": 11.9, "asymmetry": 0.3, "Vzz_axis": "at 82° to its shortest bond (to Pd)", "isotope": "115In", "quadrupole_coupling_size_MHz": 223, "highest_NQR_line_MHz": 36.9}, "In2": {"Vzz_1e21_V_per_m2": -4.64, "asymmetry": 0.8, "Vzz_axis": "towards a neighbouring Pd", "isotope": "115In", "quadrupole_coupling_size_MHz": 86.6, "highest_NQR_line_MHz": 13.7}}}, "ground_state": {"method": "r²SCAN", "program": "our DFT code", "energy_above_hull_meV_per_atom": 0, "magnetic_order": "ferromagnetic", "kind_of_order_is_decided_in_this_method": false}, "notes_on_the_results": {"notes": ["In 10²¹ V/m², Vzz comes out as +8.11 (asymmetry 0.12) at Ce. That isn't given as a value, since the f shell may be partly filled, and this calculation can't be relied on for which of its orbitals are filled.", "By Löwdin's projections in our DFT code, In1's p orbital along the axis of Vzz holds 0.67 electrons, and the two across it 0.79 each on average; In2's p orbital along the axis of Vzz holds 0.74 electrons, and the two across it 0.70 each on average. These counts move charge from anions to cations, so they compare only between sites with like neighbours, and to about 0.03 electron. In our tests an imbalance of under 0.2 electron followed the gradient poorly.", "The gradient at Pd1 and Pd2 is what is left of large parts that cancel. In our repeats of gradients over 0.3 × 10²¹ V/m² that passed our other checks, our DFT code's and VASP's sizes differed by over a quarter at 3 of 36 sites of Pd.", "At Na, Pd1 and Pd2, a coarser mesh of k-points may change the gradient by up to a quarter, or by 0.04 × 10²¹ V/m² where it is small.", "Where the asymmetry is near 1, Vzz's sign and axis say little.", "The remaining notes are on the crystal's structure and ground state.", "The magnetic order is undecided, since the lowest states are too close to rank with confidence.", "The magnetic order is in doubt, since the runs that ranked the orders may have filled the orbitals differently."]}, "run_times": {"this_property": ["Our DFT code, r²SCAN single point with electric field gradients (8 atoms, 2,240 k-points, spin-polarised): 4.9 min on 16 vCPUs (Intel Xeon).", "Our DFT code, r²SCAN single point with electric field gradients on a coarser k-mesh as a check (8 atoms, 1,024 k-points, spin-polarised): 88 s on 16 vCPUs (Intel Xeon).", "Our DFT code, r²SCAN single point (8 atoms, 540 k-points, spin-polarised): 2.8 min on 16 vCPUs (Intel Xeon).", "Together these used 2.4 vCPU-hours."]}}